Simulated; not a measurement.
{"formula": "Ga2TeS4", "space_group": "I4/m", "property": "point defect", "of": {"defect": "Ga vacancy"}, "method": {"name": "r²SCAN+rVV10 supercell at one k-point, searched from several starting structures in PBEsol, corrected for its size, and set against HSE06's band edges", "program": "VASP 6.6.1, with our DFT code for the band edges and the permittivity, and pydefect 0.10.1 for the correction"}, "notes": ["Charges from +3 to −3 were calculated, in a supercell of 56 atoms whose images lie 11.9 Å apart. There, at one mean-value k-point, away from Γ, VASP relaxed 23 defect structures with PBEsol, and then, with r²SCAN+rVV10, the best at each charge that the defect held. A relaxation stops, often at its first step in the second functional, once it is predicted to gain under 4 meV more in the first or 8 meV in the second, and that gain is counted. One that runs out of steps may have up to 50 meV left. The size correction (after Kumagai and Oba) uses a static permittivity of 8 to 21 by axis.", "Two or more of the vacancy's holes can bond the anions around it in many ways, and the search began from few of those. In our tests on cations' vacancies a wider one lowered some states by over 1 eV, and changed the stable charges of 25 of 38, mostly by adding a positive one low in the gap. So at the charges that hold that many holes the energy may be too high, and a stable charge or a level may be missing or wrong.", "The remaining notes are on the crystal's structure and ground state.", "The gap in r²SCAN+rVV10 is typically 20 to 30% too narrow, by our tests."], "caution": "Some of these results are doubtful; see the notes after them.", "structure": {"cell": {"a": 7.246, "c": 6.138}, "sites": [["Ga", "4d", 0, 0.5, 0.25], ["Te", "2a", 0, 0, 0], ["S", "8h", 0.1662, 0.333, 0]], "relaxed_in": "r²SCAN+rVV10", "starting_structure": "a calculated one from the Alexandria database"}, "values": {"host_band_gap_eV": 2.59, "stable_charges": [2, 1, 0, -1, -2, -3], "further_charges_may_be_stable": true, "transition_levels": [{"charges": "+2/+1", "above_valence_band_eV": null, "below_conduction_band_eV": null}, {"charges": "+1/0", "above_valence_band_eV": null, "below_conduction_band_eV": null}, {"charges": "0/-1", "above_valence_band_eV": 0.31, "below_conduction_band_eV": 2.28}, {"charges": "-1/-2", "above_valence_band_eV": 0.48, "below_conduction_band_eV": 2.11}, {"charges": "-2/-3", "above_valence_band_eV": 0.83, "below_conduction_band_eV": 1.75}], "formation_energy_with_fermi_level_at_valence_band_top_eV": {"+2": 1.92, "+1": null, "0": 2.19, "-1": 2.5, "-2": 2.98, "-3": 3.81}, "formation_energy_with_fermi_level_in_mid_gap_eV": -0.07, "growth_for_these_energies": {"favours_the_defect": "most", "chemical_potentials_from_elements_at_0_K_eV": {"Ga": -2.04}, "in_equilibrium_with": ["the phases into which the crystal would decompose, in its place", "elemental S", "solid Ga₂S₃ from the Materials Project"]}, "unpaired_electrons": {"+2": 1, "+1": null, "0": 3, "-1": 2, "-2": 1, "-3": 0}}, "ground_state": {"method": "r²SCAN+rVV10", "program": "our DFT code", "energy_above_hull_meV_per_atom": 8, "magnetic_order": "none"}, "notes_on_the_results": {"notes": ["Aligned by the mean electrostatic potential, HSE06's valence-band top lies 0.35 eV below r²SCAN+rVV10's, and its conduction-band bottom 0.20 eV above r²SCAN+rVV10's, whose gap is 2.03 eV with the supercell's settings. These values leave out spin–orbit coupling, which hardly changes the ground state's gap. Unless it is said below, a deep level stays put while those edges move, so its depth changes by that edge's shift.", "It isn't clear whether one of its orbitals shifts with a band edge from r²SCAN to HSE06, which leaves its level (+2/+1) unsettled.", "At a charge of +1, with two unpaired electrons and 70% of the atoms' spin on two Te and two S, one Te atom nearby moves 1.5 Å towards the site, and then has 3 S at 2.34 to 2.55 Å. At a charge of 0, with three unpaired electrons and 76% of the atoms' spin on four Te and four S, its 4 nearest S (at first 2.30 Å away) move about 0.15 Å outwards. At a charge of +2, with one unpaired electron and 49% of the atoms' spin on one Te, one S atom nearby moves 1.1 Å towards the site, and then has 1 S at 2.10 Å and 1 Ga at 2.24 Å. At a charge of −1, with two unpaired electrons and 77% of the atoms' spin on four Te and three S, its 4 nearest S (at first 2.30 Å away) move about 0.15 Å outwards. At a charge of −2, with one unpaired electron and 88% of the atoms' spin on four Te and four S, its 4 nearest S (at first 2.30 Å away) move about 0.1 Å outwards.", "These energies put the crystal 8 meV per atom above its competing phases of other formulas, which is within the functional's error, so it is taken as level with them, which narrows the chemical potentials' range or fixes them.", "The following capture's numbers are only for information, and aren't settled, since its level may in truth be shallow. At a charge of −2 the defect can capture an electron from the conduction-band bottom, which frees 1.75 eV. The atoms then move, by 1.3 amu^½ Å in mass-weighted distance, and give 0.06 eV to phonons, so the emission peaks at 1.70 eV. Of that relaxation, 0.03 eV is the correction for the cell's size, mostly for the ions' polarisation beyond it. The motion and its forces are only those within the cell. They relax too little within the cell for the phonons' energy to be told from noise, but by a classical estimate the band is 0.13 eV wide at half its height at 300 K. As it came, that energy is 30 meV, for a Huang–Rhys factor of 1.9, which is only for information. The two states' parabolas cross 12.4 eV up, which is the classical barrier to capture without light. Any error in HSE06's gap passes into these energies.", "The spin isn't settled, since with no unpaired electrons the charge of +1 lies only about 0.07 eV higher than with two.", "These numbers aren't settled, and are only for information. With the Fermi level at the valence-band top, the formation energy came out at 2.75 eV at a charge of +3 and 2.05 eV at +1. Counted from the valence-band top, the runs put the level (+2/+1) at 0.13 eV and the level (+1/0) at 0.15 eV.", "With the Fermi level less than 1.32 eV below the conduction-band bottom its energy is below zero, so it would form until it had pushed the Fermi level back.", "The depth of the level (−2/−3) is nearly all the valence-band top's move to HSE06's and the size correction, so it may in truth be shallow. The charge −1 is stable by only 0.09 eV, which is within this method's error, so it may not be stable at all. Its structure at a charge of −3 isn't described here, and may differ by bonds that are broken or made. Each charge's spin was chosen at a k-point that splits degenerate levels, and in PBEsol unless another came close there, so a higher one may be the true one. Only the nearest neighbours are listed, so longer bonds may be left out. HSE06 often makes so wide a gap too narrow, by a few tenths of an eV or, in the widest, by over 2 eV, so levels may lie further from one edge or both than is given, and one just inside the true gap may be missed. The edges' error also passes into the formation energies of charged states, and of those with a shallow or localised carrier."], "on_the_method": {"known_error": "This sort of defect wasn't checked systematically, but donors' levels deeper than 0.1 eV were 0.4 eV from measured ones on average, and anion vacancies' 0.6 eV; formation energies were 0.5 eV off for Schottky and Frenkel pairs, nearly all in halides, and a like calculation of neutral oxygen vacancies was 0.8 eV off."}}, "run_times": {"this_property": ["Our DFT code, r²SCAN single point, 2 runs (7 atoms): 8 s (4×4×4 k-mesh) and 10 s (256 k-points) on 4 vCPUs (AMD EPYC).", "Our DFT code, r²SCAN single point with band energies, 4 runs (7 atoms, 4×4×4 k-mesh): from 7 s (bands at 36 k-points) to 12 s (bands at 79 k-points) on 4 vCPUs (AMD EPYC), summing to 35 s.", "Our DFT code, HSE06 single point with band energies (7 atoms, 4×4×4 k-mesh, bands at 4 k-points): 46 s on 16 vCPUs (AMD EPYC).", "Our DFT code, r²SCAN single point with band energies (7 atoms, 108 k-points, bands at 4 k-points): 7 s on 4 vCPUs (AMD EPYC).", "Our DFT code, r²SCAN DFPT Γ-point phonons, permittivity and Born charges with their ground state (7 atoms, 96 k-points, further k-points of its own for the field's response): 15 s on 16 vCPUs (AMD EPYC).", "pydefect, finite-size charge corrections, 58 runs: 2 to 4 s each on 4 vCPUs, summing to 2.2 min.", "Its runs, timed or not, include those on the perfect crystal, and any on an element, but not those behind its hull of competing phases."]}}